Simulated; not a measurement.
{"formula": "MoCrRuPt", "space_group": "Pmmm", "property": "magnetocrystalline anisotropy and orbital moments", "method": {"name": "r²SCAN with spin–orbit coupling, in the projected form, by second variation, summed by tetrahedra", "program": "dft", "known_error": "On 20 ferromagnetic metals in our tests, given their measured structures and orders, it had the measured easy direction for 16 and the anisotropy constant within a factor of two for 10, but another order can reverse its sign. r²SCAN has no unique form for spins that can tilt. On 60 random magnets with small cells, in the DFT code but with smearing, older PAW data and coarser k-meshes, the spin–orbit part in its multicollinear form, which we trust less, differed from the projected form's by a median of 21%, and had the other sign for 6. In the projected form, second variation came within 10% of self-consistent runs for 56 of the 58 of those that had both."}, "notes": ["The anisotropy field is 2K/M, the magnetic hardness is √(K/μ₀M²), and the bound on the energy product is for a coercivity as large as that field.", "With so heavy an element, second variation can be a third off a self-consistent result.", "The anisotropy is for 0 K, and includes the dipolar energy. We haven't tested the orbital moments against measurements.", "The remaining notes are on the crystal's structure and ground state.", "r²SCAN puts the magnetic metals Cr, Fe and Co too low in energy beside many of their compounds, so one that has been made can seem unstable, most of all where that element is among its competing phases.", "r²SCAN can give a metal moments that are too large, or that the real one lacks, and can choose the wrong order."], "structure": {"cell": {"a": 3.766, "b": 3.81, "c": 3.975}, "sites": [["Mo", "1a", 0, 0, 0], ["Cr", "1d", 0.5, 0, 0.5], ["Ru", "1f", 0.5, 0.5, 0], ["Pt", "1g", 0, 0.5, 0.5]], "relaxed_in": "r²SCAN", "starting_structure": "a calculated one from the Alexandria database"}, "values": {"anisotropy_constant_MJ_per_m3": 6.45, "anisotropy_energy_meV_per_magnetic_atom": 2.3, "easy_axis": "c", "hard_axis": "b", "direction_is_clear_of_the_k_point_error": true, "anisotropy_field_T": 49, "magnetic_hardness_parameter": 8.58, "bound_on_the_energy_product_kJ_per_m3": 22, "spin_magnetisation_T": 0.33, "orbital_moments_μB": {"spins along c": {"Mo": -0.019, "Cr": 0.015, "Ru": 0.002, "Pt": 0.023}, "spins along a": {"Mo": -0.003, "Cr": 0.007, "Ru": 0.014, "Pt": 0.011}}}, "ground_state": {"method": "r²SCAN", "program": "dft", "energy_above_hull_meV_per_atom": 130, "magnetic_order": "ferrimagnetic"}, "notes_on_the_results": {"notes": ["Spin–orbit coupling is added to the collinear state by second variation. In r²SCAN the spin moments within atomic spheres are Mo −0.67, Cr 2.48, Ru −0.18, Pt −0.06 μB. The magnetic atoms are taken to be those of Cr.", "The easiest direction is c. Spins along a cost 2.30 meV per magnetic atom more, and along b, the hardest, 2.88. The barrier between the first two is K = 6.45 MJ/m³, to within about 0.30 from the k-points and how they are summed.", "In meV per magnetic atom, the energy along a less that along c is made of +2.12 from spin–orbit coupling in second variation with smearing, +0.18 from removing the smearing and −0.01 from the dipolar fields between the atoms (without a sample's shape). Half the change in each element's spin–orbit energy is Mo +0.30, Cr −0.20, Ru −0.08, Pt +1.83. That splits what two elements cause together equally between them, and would add up to the first part if second order were exact.", "Orbital moments are means over a site's atoms, projected on orthogonalised (Löwdin) atomic orbitals, in second variation, and positive where parallel to the atom's spin.", "The dipolar part is summed over the spin density of the run without spin–orbit coupling. It leaves out each atom's field on itself, taking an atom to be all the points that lie nearest to it.", "In its projected form, r²SCAN sees the spin density only along the direction that is being tested, so a tilt of the spins away from that direction has no exchange field.", "The finest k-mesh has 5,488 points. The directions' energies are summed on it by tetrahedra, which have no smearing but converge more slowly with the k-mesh. The density, the spin and orbital moments and the elements' shares have a Gaussian smearing of 0.1 eV. The PAW data and the cutoff, of 627 eV, are the defaults of the DFT code."]}, "run_times": {"this_property": ["r²SCAN single point (4 atoms, 686 k-points, spin-polarised): 17 s on 4 vCPUs (Intel Xeon).", "NumPy and SciPy, dipolar sum over the spin density: 1 s on 4 vCPUs (Intel Xeon).", "r²SCAN single point with force-theorem magnetic anisotropy, continued from the converged state (4 atoms, 686 k-points, 5,488-point k-mesh for the non-self-consistent bands, spin-polarised): 2.6 min on 4 vCPUs (Intel Xeon).", "Together these used 12 vCPU-minutes."]}}